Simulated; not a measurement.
{"formula": "Pb2Br3Cl", "space_group": "C2/m", "property": "relaxed structure and formation energy", "method": {"name": "r²SCAN+rVV10", "program": "dft"}, "notes": ["A learned potential took the relaxation's first steps, and DFT finished it. No distortion of lower symmetry was looked for, except any that an order of spins or orbitals brings, so the crystal may be unstable against one.", "The values with spin–orbit coupling rest on a further run, with no atom moved. All the others leave it out. In our tests on four compounds of Pb, formation energies lay 0.12 eV per atom below measured enthalpies on average without the coupling, and 0.03 below with it.", "The hull is built from a list of measured and predicted phases of these elements, in the same method. Most of those were relaxed by a learned potential and then loosely by DFT, which in a few left the potential's cell as it was.", "Without spin–orbit coupling, which lowers free atoms of Tl, Pb, Bi and Po, the cohesive energy is too high.", "A label such as Pb1 counts that element's sites, in the structure's order.", "The formation energy is relative to fcc Pb, solid Br₂ and Cl₂ molecules.", "Our list of phases has no other structure of this formula, so none was compared.", "Without spin–orbit coupling, the gap in r²SCAN+rVV10 of a halide of Tl or Pb is typically about 10% too narrow.", "With spin–orbit coupling a gap in r²SCAN+rVV10 is usually too narrow, so it needn't be nearer the real one than the gap without."], "values": {"formation_energy_eV_per_atom": -1.129, "energy_above_hull_meV_per_atom": 38, "cohesive_energy_eV_per_atom": 3.12, "band_gap_eV": 3.36, "gap_is_direct": false, "least_direct_gap_eV": 3.41, "density_g_per_cm3": 5.72, "volume_Å3_per_atom": 33.36, "magnetic_order": "none", "formation_energy_with_spin_orbit_eV_per_atom": -1.029, "band_gap_with_spin_orbit_eV": 2.74, "least_direct_gap_with_spin_orbit_eV": 2.81, "dimensions_of_bonding": 3, "is_polar": false, "nearest_neighbours_Å": {"Pb–Cl": 2.94, "Pb–Br": 2.99}, "neighbours": {"Pb1": "2 Cl at 2.98 and 3.10 Å and 5 Br (1 at 2.99, 2 at 3.05 and 2 at 3.11 Å)", "Pb2": "2 Cl at 2.94 Å and 5 Br at 3.00 to 3.49 Å", "Br1": "3 Pb (2 at 3.00 and 1 at 3.15 Å)", "Br2": "4 Pb (1 at 2.99, 2 at 3.11 and 1 at 3.49 Å)", "Br3": "3 Pb (1 at 3.04 and 2 at 3.05 Å)", "Cl": "4 Pb (2 at 2.94, 1 at 2.98 and 1 at 3.10 Å)"}, "lowest_mixture_of_other_formulas": [{"formula": "PbBr2", "space_group": "Pnma", "share_of_atoms": 0.5, "formation_energy_eV_per_atom": -1.055, "structure_is_from": "the Materials Project"}, {"formula": "PbBrCl", "space_group": "Pnma", "share_of_atoms": 0.5, "formation_energy_eV_per_atom": -1.278, "structure_is_from": "the Materials Project"}], "energy_above_that_mixture_meV_per_atom": 38}, "structure": {"cell": {"a": 17.175, "b": 4.468, "c": 11.674, "beta": 116.66}, "sites": [["Pb", "4i", 0.117, 0, 0.4244], ["Pb", "4i", 0.3613, 0, 0.1616], ["Br", "4i", 0.1559, 0, 0.0203], ["Br", "4i", 0.2768, 0, 0.3835], ["Br", "4i", 0.4464, 0, 0.7746], ["Cl", "4i", 0.0738, 0, 0.6553]], "relaxed_in": "r²SCAN+rVV10", "before_relaxation": {"source": "a calculated one from the Open Quantum Materials Database", "space_group": "C2/m", "cell": {"a": 17.719, "b": 4.546, "c": 12.395, "beta": 119.32}, "sites": [["Pb", "4i", 0.1193, 0, 0.4368], ["Pb", "4i", 0.3627, 0, 0.1644], ["Br", "4i", 0.1565, 0, 0.0097], ["Br", "4i", 0.2694, 0, 0.3843], ["Br", "4i", 0.4477, 0, 0.7574], ["Cl", "4i", 0.0784, 0, 0.6558]]}}, "notes_on_the_results": {"notes": ["Through its 5 Br and 2 Cl, Pb1 shares edges with 9 Pb, and a corner with 1 Pb. Through its 5 Br and 2 Cl, Pb2 shares edges with 8 Pb, and a corner with 1 Pb.", "No moments survive from a start with parallel spins.", "The band gap is indirect, from the zone-boundary point k = (1, 0, 0) to a point near k = (0.85, 0, −0.54). At their nearest, the two edges' k-points lie 0.25 Å⁻¹ apart. The least direct gap lies at a point near k = (0.85, 0, −0.54). Here k is in the reciprocal axes of the conventional cell."], "on_the_method": {"known_error": "On compounds with a large volume per atom in our tests, it missed measured formation enthalpies by 0.06 eV per atom and volumes by 1.7% on average. Its competing phases and elements may have used any of our builds. Put on one zero, their energies agreed within 0.13 meV per atom in nine of ten, but about one magnetic run in fifty ended in another state."}}, "run_times": {"relaxation_and_ground_state": ["The learned potential PET-MAD, first guess at the structure, which DFT may not use (12 atoms): 17 s on 4 vCPUs (AMD EPYC).", "r²SCAN+rVV10 single point, 2 runs (12 atoms, 24 k-points): 8 s and 32 s (spin-polarised) on 4 vCPUs.", "r²SCAN+rVV10 relaxation, 2 runs (12 atoms): 8 s (24 k-points, 9 steps) and 8 s (108 k-points, 2 steps) on 16 vCPUs (AMD EPYC).", "r²SCAN+rVV10 single point with band energies, 3 runs (12 atoms, 30 k-points): from 5 s (bands at 64 k-points) to 8 s (bands at 29 k-points) on 16 vCPUs (AMD EPYC), summing to 19 s.", "r²SCAN+rVV10+SOC single point with band energies, 2 runs (12 atoms, 24 k-points): 11 s (bands at 11 k-points) and 16 s (with a search for the band edges over many further k-points) on 16 vCPUs.", "Together these used 20 vCPU-minutes."]}}